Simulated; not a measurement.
{"material": "amorphous Si₇₁Al₂₉ oxynitride with 40% N", "family": "silicate glasses and oxynitrides", "design": {"base": "Si", "second": "Al", "second_percent": 29, "third": null, "third_percent": 0, "fourth": null, "fourth_percent": 0, "nitrogen": 40}, "nominal_atomic_percent": {"Al": 11.39, "N": 24.29, "O": 36.43, "Si": 27.89}, "method": "One cell of this glass, which learned potentials quenched from the melt and DFT then relaxed. One cell's values scatter about the glass's. Springs kept the hot anions from pairing. So fast a quench leaves more disorder than a real glass has, and the composition may really crystallise or unmix. VASP then calculated the cells in r²SCAN+rVV10 at one k-point, without spin. A cell counts as relaxed if no force is over 0.15 eV/Å. A learned potential proposes how the ions follow a strain or a field, and directions in which it slides are pinned. That can leave one cell's modulus a fifth too high. The moduli are Voigt's averages, an upper bound. Neighbours are counted within 1.32 times the cation's usual distance to its three nearest anions, and their means are over the cations. The mean bond length averages each kind of bond's median. The formation energy is from the elements' crystals and molecules, whose runs had their own cutoff and k-meshes, with no correction. The electrons' responses are plain r²SCAN's. The spectrum is of independent electrons on a finer mesh, with the empty bands raised by HSE06's shift. Tauc's line is fitted where α is 30,000 to 200,000 per cm, and no gap is given where it ends well below the cells' lowest transitions. The index is at 633 nm, from ε∞ in a finite field, with that spectrum's dispersion.", "check_against_measurements": {"summary": "Against measurements on dense films and bulk glasses of oxides and oxynitrides, this method's mean error, and its root-mean-square error in a change, were: density 1% low and 5% (45 cases); Young's modulus 18% low and 21% (29 cases); index 1% high and 3% (34 cases); dielectric constant κ 3% low and 37% (76 cases); Tauc gap 13% low and 23% (31 cases, and 1 with no value). Over amorphous materials of all sorts, they were 1% high and 2% for 50 bond lengths, and 1% high and 13% for 53 coordination numbers. No formation energy or thermal conductivity was compared.", "properties": {"density": {"bar": "met", "least_change_taken_as_resolved": "12%"}, "Young's modulus": {"bar": "missed, with an error in a change of 21% (23% among films), against a bar of 11% and 64% for predicting no change", "least_change_taken_as_resolved": "26%"}, "refractive index": {"bar": "missed, with an error in a change of 4.1% among films, against a bar of 3.5% and 19% for predicting no change", "least_change_taken_as_resolved": "7%"}, "dielectric constant κ": {"bar": "missed, with an error in a change of 37% (45% among films), against a bar of 15% and 90% for predicting no change", "least_change_taken_as_resolved": "57%"}, "Tauc gap": {"bar": "missed, with an error in a change of 23%, against a bar of 9% and 39% for predicting no change", "least_change_taken_as_resolved": "26%"}, "mean bond length": {"bar": "missed, with an error in a change of 2.7% among films, against a bar of 2% and 22% for predicting no change", "least_change_taken_as_resolved": "4%"}, "mean coordination number": {"bar": "missed, with an error in a change of 13% (15% among films), against a bar of 10% and 69% for predicting no change", "least_change_taken_as_resolved": "17%"}}}, "atoms_in_the_cell": {"Al": 12, "N": 24, "O": 36, "Si": 27}, "density_g_per_cm3": 2.784, "youngs_modulus_gpa": 166.567, "mean_coordination": 4.128, "mean_bond_length_angstrom": 1.742, "formation_energy_ev_per_atom": -2.208, "static_dielectric_constant": 6.271, "refractive_index": 1.739, "tauc_gap_ev": 5.692, "bulk_modulus_gpa": 107.603, "shear_modulus_gpa": 67.056, "electronic_dielectric_constant": 2.966, "hse06_gap_between_levels_at_gamma_ev": 5.036, "failures": [], "structure_from_the_learned_potential": {"cubic_cell_side_angstrom": 10.6, "positions_angstrom": {"Al": [[9.602, 5.021, 2.175], [6.169, 7.346, 9.784], [0.936, 0.469, 3.656], [3.967, 8.046, 5.423], [6.813, 6.113, 2.795], [6.359, 0.218, 2.52], [5.004, 8.06, 2.17], [4.453, 2.511, 2.304], [7.149, 3.248, 1.621], [6.914, 8.858, 4.775], [1.026, 4.861, 0.1], [9.262, 9.947, 0.85]], "N": [[8.886, 9.113, 4.56], [0.834, 5.361, 7.003], [3.544, 8.078, 3.56], [6.129, 5.026, 7.119], [2.277, 4.007, 5.605], [5.766, 7.464, 5.741], [7.899, 10.116, 2.055], [7.952, 4.595, 9.117], [7.931, 7.21, 10.464], [4.02, 9.963, 5.224], [2.827, 5.122, 0.759], [9.501, 6.169, 3.755], [10.004, 5.811, 0.332], [10.477, 7.878, 6.025], [5.265, 5.678, 9.841], [9.77, 3.764, 5.169], [4.369, 2.082, 4.305], [7.755, 1.551, 8.166], [5.11, 8.381, 8.499], [6.957, 9.615, 6.72], [7.719, 5.055, 1.547], [8.811, 5.817, 6.585], [7.103, 5.233, 4.446], [10.471, 8.67, 0.249]], "O": [[10.086, 7.197, 8.611], [5.616, 3.173, 8.878], [10.349, 1.378, 9.243], [3.478, 1.827, 1.055], [5.258, 3.864, 1.372], [2.424, 0.03, 3.009], [2.197, 7.995, 1.4], [4.825, 9.924, 2.402], [5.144, 6.259, 1.944], [0.64, 2.165, 3.717], [4.164, 10.588, 9.881], [2.998, 6.866, 6.229], [2.353, 1.715, 9.168], [8.549, 10.274, 9.892], [1.773, 10.527, 0.399], [6.183, 1.908, 2.322], [4.544, 4.887, 4.939], [7.212, 7.165, 8.088], [3.527, 4.812, 7.874], [8.825, 1.21, 4.235], [5.537, 1.333, 6.596], [6.53, 7.882, 3.192], [8.937, 3.292, 2.675], [5.023, 8.296, 0.363], [10.292, 10.512, 2.467], [0.684, 8.214, 3.481], [0.541, 10.437, 5.237], [0.649, 2.544, 7.154], [6.349, 0.019, 4.341], [1.974, 5.994, 3.285], [0.791, 3.772, 9.457], [2.565, 8.509, 9.619], [9.586, 10.236, 7.378], [3.151, 3.703, 3.045], [0.689, 4.287, 1.864], [7.597, 2.534, 0.091]], "Si": [[1.532, 8.935, 0.237], [3.621, 9.808, 3.571], [2.539, 5.392, 6.68], [6.197, 8.214, 7.282], [10.058, 9.552, 5.996], [9.708, 2.576, 3.936], [3.592, 3.552, 4.666], [9.634, 7.383, 10.181], [8.903, 10.42, 3.354], [4.995, 0.764, 5.153], [8.248, 5.517, 0.0], [4.135, 8.983, 9.683], [10.277, 6.592, 7.128], [9.12, 0.522, 8.682], [2.193, 4.757, 2.283], [0.935, 2.371, 8.745], [6.782, 0.575, 7.226], [7.615, 5.58, 7.741], [0.631, 3.831, 6.155], [7.215, 2.953, 9.206], [2.955, 0.931, 10.464], [8.745, 5.182, 4.986], [5.865, 5.613, 5.544], [5.043, 4.678, 8.453], [2.05, 7.558, 2.936], [10.021, 7.666, 4.348], [4.56, 5.222, 0.725]]}}, "structure_relaxed_by_dft": {"cubic_cell_side_angstrom": 10.595, "positions_angstrom": {"Al": [[9.594, 5.021, 2.172], [6.165, 7.343, 9.773], [0.933, 0.479, 3.649], [3.963, 8.043, 5.432], [6.802, 6.105, 2.793], [6.349, 0.221, 2.515], [5.001, 8.054, 2.168], [4.458, 2.517, 2.302], [7.155, 3.247, 1.632], [6.906, 8.859, 4.773], [1.021, 4.861, 0.103], [9.264, 9.954, 0.855]], "N": [[8.882, 9.111, 4.561], [0.831, 5.358, 6.994], [3.546, 8.065, 3.563], [6.131, 5.012, 7.114], [2.269, 4.005, 5.595], [5.762, 7.455, 5.739], [7.89, 10.11, 2.053], [7.953, 4.595, 9.117], [7.928, 7.216, 10.454], [4.026, 9.953, 5.228], [2.819, 5.114, 0.754], [9.506, 6.163, 3.756], [10.002, 5.819, 0.34], [10.478, 7.88, 6.023], [5.255, 5.676, 9.829], [9.755, 3.76, 5.176], [4.367, 2.078, 4.299], [7.767, 1.554, 8.165], [5.119, 8.397, 8.5], [6.963, 9.606, 6.705], [7.716, 5.059, 1.547], [8.806, 5.825, 6.576], [7.095, 5.225, 4.44], [10.467, 8.677, 0.243]], "O": [[10.089, 7.192, 8.608], [5.62, 3.165, 8.882], [10.355, 1.376, 9.258], [3.472, 1.841, 1.056], [5.261, 3.867, 1.37], [2.418, 0.021, 3.011], [2.2, 7.993, 1.393], [4.818, 9.914, 2.401], [5.137, 6.255, 1.938], [0.633, 2.173, 3.712], [4.175, 10.592, 9.894], [2.997, 6.863, 6.239], [2.363, 1.719, 9.156], [8.54, 10.266, 9.892], [1.776, 10.53, 0.395], [6.184, 1.912, 2.327], [4.534, 4.887, 4.938], [7.194, 7.151, 8.092], [3.53, 4.787, 7.859], [8.813, 1.209, 4.241], [5.549, 1.332, 6.591], [6.522, 7.87, 3.198], [8.92, 3.294, 2.68], [5.018, 8.287, 0.366], [10.285, 10.514, 2.463], [0.686, 8.207, 3.473], [0.542, 10.438, 5.227], [0.65, 2.535, 7.15], [6.338, 0.025, 4.334], [1.973, 5.986, 3.277], [0.784, 3.773, 9.455], [2.567, 8.51, 9.606], [9.589, 10.243, 7.375], [3.159, 3.704, 3.039], [0.68, 4.277, 1.863], [7.603, 2.53, 0.102]], "Si": [[1.531, 8.937, 0.23], [3.615, 9.797, 3.577], [2.534, 5.384, 6.677], [6.198, 8.213, 7.277], [10.06, 9.552, 5.994], [9.693, 2.577, 3.939], [3.587, 3.547, 4.663], [9.632, 7.387, 10.175], [8.89, 10.415, 3.353], [4.994, 0.763, 5.154], [8.242, 5.524, 0.002], [4.141, 8.988, 9.683], [10.275, 6.593, 7.121], [9.123, 0.524, 8.689], [2.188, 4.747, 2.277], [0.937, 2.37, 8.743], [6.791, 0.571, 7.226], [7.617, 5.572, 7.735], [0.625, 3.826, 6.153], [7.223, 2.951, 9.211], [2.959, 0.94, 10.46], [8.736, 5.181, 4.982], [5.861, 5.607, 5.542], [5.047, 4.667, 8.445], [2.054, 7.553, 2.931], [10.022, 7.662, 4.345], [4.554, 5.218, 0.717]]}}, "run_times": ["melt and quench on the learned potential PET-MAD-S 1.6 (with VASP's single points, to correct its pressure), 6 runs (97 to 102 atoms): 5,363 to 13,672 s each on 4 vCPUs (AMD EPYC, Intel Xeon).", "r²SCAN+rVV10 relaxation in VASP, 6 runs (97 to 102 atoms): 176 to 433 s each on 16 vCPUs (AMD EPYC, Intel Xeon).", "r²SCAN response to a field in VASP, 4 runs (97 to 102 atoms): 531 to 743 s each on 16 vCPUs (AMD EPYC, Intel Xeon).", "r²SCAN+rVV10 force constants in VASP, 4 runs (97 to 102 atoms): 479 to 1,398 s each on 16 vCPUs (AMD EPYC, Intel Xeon).", "r²SCAN+rVV10 elastic constants in VASP, 6 runs (97 to 102 atoms): 586 to 1,318 s each on 16 vCPUs (AMD EPYC, Intel Xeon).", "HSE06 levels in VASP, 4 runs (97 to 102 atoms): 90 to 137 s each on 16 vCPUs (AMD EPYC, Intel Xeon).", "r²SCAN optical spectrum in VASP, 4 runs (97 to 102 atoms): 376 to 514 s each on 16 vCPUs (AMD EPYC)."]}